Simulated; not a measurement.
{"formula": "LuBiO3", "space_group": "C2/c", "property": "point defect", "of": {"defect": "Bi vacancy"}, "method": {"name": "HSE06 supercell at one k-point, with the atoms held where r²SCAN left them after a search in PBEsol, and corrected for its size", "program": "VASP 6.6.1, with our DFT code for the band gap and the permittivities, and pydefect 0.10.1 for the correction", "known_error": "This sort of defect wasn't checked systematically, but donors' levels deeper than 0.1 eV were 0.3 eV from measured ones on average, and anion vacancies' 0.5 eV; it binds localised holes less deeply than our study in r²SCAN, by up to 2 eV in the widest gaps."}, "notes": ["Only the nearest neighbours are listed, so longer bonds may be left out.", "The remaining notes are on the crystal's structure and ground state.", "With spin–orbit coupling a gap in r²SCAN is usually too narrow, so it needn't be nearer the real one than the gap without."], "caution": "Some of these results are doubtful; see the notes after them.", "structure": {"cell": {"a": 10.25, "b": 6.096, "c": 10.459, "beta": 108.45}, "sites": [["Lu", "4c", 0.25, 0.25, 0], ["Lu", "4e", 0, 0.2497, 0.25], ["Bi", "8f", 0.1362, 0.1689, 0.6347], ["O", "8f", 0.0774, 0.1713, 0.0792], ["O", "8f", 0.1489, 0.0356, 0.8274], ["O", "8f", 0.1673, 0.4593, 0.368]], "relaxed_in": "r²SCAN", "starting_structure": "a calculated one from the Alexandria database"}, "values": {"host_band_gap_eV": 4.1, "stable_charges": [1, 0, -1, -3], "transition_levels": [{"charges": "+1/0", "above_valence_band_eV": 1.09, "below_conduction_band_eV": 3.01}, {"charges": "0/-1", "above_valence_band_eV": 1.13, "below_conduction_band_eV": 2.97}, {"charges": "-1/-3", "above_valence_band_eV": 1.38, "below_conduction_band_eV": 2.72}]}, "ground_state": {"method": "r²SCAN", "program": "our DFT code", "energy_above_hull_meV_per_atom": 31, "magnetic_order": "none"}, "notes_on_the_results": {"notes": ["Charges from +1 to −3 were calculated, in a supercell of 60 atoms whose images lie 10.3 Å apart. There, at one mean-value k-point, away from Γ, VASP relaxed 42 defect structures with PBEsol, and then, with r²SCAN, the best at each charge that the defect held. A relaxation stops, often at its first step in the second functional, once it is predicted to gain under 4 meV more in the first or 8 meV in the second, and that gain is counted. One that runs out of steps may have up to 50 meV left. The size correction (after Kumagai and Oba) uses a static permittivity of 14 to 41 by axis. Of two sites it is on the one that is lowest at a charge of −3, by 0.00 eV in PBEsol. Its other charges were started only there, and on another site its levels may differ.", "VASP then ran HSE06 on six of the defect's structures and on the perfect cell, with the atoms held. Those are the states that were stable in r²SCAN or might become so, and the hybrid hasn't tested any other charge. The valence-band top is the perfect cell's highest level, moved by r²SCAN's step from its k-point to the true top, and the gap of 4.1 eV is HSE06's by our DFT code. These values leave out spin–orbit coupling, which narrows the ground state's gap by 0.31 eV.", "A hybrid can put a charge's structures and spins in another order than r²SCAN does, and tends to favour bonds between anions. So any other one that r²SCAN had relaxed was to be repeated too, if by r²SCAN's differences of energy it would come within 0.2 eV of being stable in HSE06, or within 0.8 eV where it has more such bonds than r²SCAN's choice. That added two runs, at a charge of +1. For the charge of +1, a state with one more such bond and no unpaired electron lies 0.16 eV below the first one that HSE06 ran, and takes its place. r²SCAN had put it 0.27 eV above its own choice.", "As the Fermi level rises through the gap, the defect's charge goes from +1 to 0, then −1, then −3. (+1/0) lies 1.09 eV above the valence-band top and 3.01 eV below the conduction-band bottom. (0/−1) lies 1.13 eV above the valence-band top and 2.97 eV below the conduction-band bottom. (−1/−3) lies 1.38 eV above the valence-band top and 2.72 eV below the conduction-band bottom. It takes more than one electron at once (negative U), and there the charge −2 lies 0.17 eV higher.", "Counting from the valence-band top, the study from r²SCAN's energies, in the same gap, has (+1/−1) at 1.04 eV; (−1/−2) at 1.13 eV; (−2/−3) at 1.24 eV. That study's energy at a charge of −2 isn't plain r²SCAN's, whose self-interaction tends to spread a carrier. The trapped hole's energy is taken from its orbital, as calculated in the same structure without that carrier.", "At a charge of −3, its 4 nearest O (at first 2.14 to 2.59 Å away) move by 0.3 to 0.6 Å outwards. At a charge of −1, one O atom nearby moves 2.0 Å, and then has 1 O at 1.52 Å, while one other O atom moves 1.2 Å away from the site. At a charge of 0, with one unpaired electron and 90% of the atoms' spin on two O, one O atom nearby moves 1.2 Å away from the site, and then has 2 Lu at 2.16 Å and 1 Bi at 2.30 Å, while one other O atom moves 1.1 Å, and two O have formed a bond of 1.39 Å. At a charge of +1, one O atom nearby moves 2.0 Å, into the empty site, and then has 2 O at 1.47 Å.", "At a charge of 0, HSE06 leaves a force of 2.0 eV/Å, net of any in the perfect cell, on an atom, so that state might gain up to some tenths of an eV by relaxing. With self-interaction taken out, the study in r²SCAN traps a hole 1.24 eV from the valence-band top, at a charge of −2. Methods can differ by half an eV or more on such a carrier, even on one structure.", "At a charge of +1, −1, −2 and −3 at least one starting structure didn't settle, or rearranged the whole cell, and is left out. At a charge of −1 or above, the vacancy's holes can bond the anions around it in many ways. So further starting structures brought those anions together, or moved one towards the empty site. The most promising new structures, if any, were also relaxed in r²SCAN, and count where it finds them clearly lower. A still lower one isn't ruled out.", "The charge 0 is stable by only 0.02 eV, which is within this method's error, so it may not be stable at all. In such a compound of Bi, HSE06's gap may be too wide as well as too narrow, and the levels' depths err with it.", "The remaining notes are on the crystal's structure and ground state.", "The crystal's relaxation began in space group Cc with 20 atoms in the primitive cell, and ended within 0.03 Å of the higher symmetry of space group C2/c.", "Without spin–orbit coupling, a wide gap in r²SCAN of an oxide of Bi is typically within about 10% of the measured edge of absorption."]}, "run_times": {"this_property": ["Our DFT code, r²SCAN single point (20 atoms, 32 k-points): 19 s on 4 vCPUs (Intel Xeon).", "Our DFT code, r²SCAN single point (20 atoms, 120 k-points): 14 s on 16 vCPUs (AMD EPYC).", "Our DFT code, HSE06 single point with band energies (20 atoms, 18 k-points, bands at 4 k-points): 99 s on 16 vCPUs (AMD EPYC).", "Our DFT code, r²SCAN single point with band energies (20 atoms, 64 k-points, bands at 4 k-points): 33 s on 4 vCPUs (Intel Xeon).", "Our DFT code, r²SCAN DFPT Γ-point phonons, permittivity and Born charges with their ground state (20 atoms, 32 k-points, further k-points of its own for the field's response): 71 s on 16 vCPUs (AMD EPYC).", "Our DFT code, r²SCAN DFPT Γ-point phonons with their ground state (20 atoms, 108 k-points): 2.6 min on 16 vCPUs (AMD EPYC).", "pydefect, finite-size charge corrections, 60 runs: 2 to 4 s each on 4 vCPUs, summing to 2.4 min.", "Its runs, timed or not, include those on the perfect crystal, and the semilocal search for the defect's structures."]}}